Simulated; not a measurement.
{"formula": "Sc3GaO", "space_group": "C2/m", "property": "plasma frequency and Fermi velocity", "method": {"name": "r²SCAN", "program": "The DFT code and BoltzTraP2 26.3.1", "known_error": "In our tests on 28 metals, its plasma frequencies missed the measured ones by 13% in the median and were mostly too high, most of all in the magnets Fe and FeSn, at 1.7 and 2.6 times the measured."}, "notes": ["BoltzTraP2 interpolated the bands from 826 irreducible k-points. The sums over the Fermi surface are at 300 K, without spin–orbit coupling. The plasma frequency is Drude's, unscreened. All electrons are taken to have one mean free path λ, which isn't calculated. Correlations that make electrons heavier are left out."], "structure": {"cell": {"a": 11.411, "b": 4.535, "c": 7.345, "beta": 109.18}, "sites": [["Sc", "2a", 0, 0, 0], ["Sc", "2c", 0, 0, 0.5], ["Sc", "4i", 0.2754, 0, 0.3813], ["Sc", "4i", 0.3088, 0, 0.9223], ["Ga", "4i", 0.4835, 0, 0.7261], ["O", "4i", 0.1937, 0, 0.0862]], "relaxed_in": "r²SCAN", "starting_structure": "a calculated one from the Alexandria database"}, "values": {"plasma_frequency_eV": 2.34, "rms_fermi_velocity_1e5_m_per_s": 2.82, "resistivity_times_mean_free_path_1e-16_ohm_m2": 27.2, "lowest_plasma_frequency_eV": 1.74, "highest_plasma_frequency_eV": 2.96, "resistivity_times_mean_free_path_along_best_axis_1e-16_ohm_m2": 19.2, "resistivity_times_mean_free_path_along_worst_axis_1e-16_ohm_m2": 38.9}, "ground_state": {"method": "r²SCAN", "program": "dft", "energy_above_hull_meV_per_atom": 85, "magnetic_order": "none"}, "notes_on_the_results": {"notes": ["The plasma frequency is 2.96 eV at 9° from c, 2.14 at 9° from the normal to the bc plane and 1.74 along b, with a root mean square of 2.34. On their own k-mesh, these sums have 0.47 states per eV and atom at the Fermi level.", "The resistivity times λ is 19.2 × 10⁻¹⁶ Ω m² at 13° from c, 30.6 at 13° from the normal to the bc plane and 38.9 along b, with a harmonic mean of 27.2.", "The remaining notes are on the crystal's structure and ground state.", "The crystal lies 85 meV per atom above another structure of this formula, one from OQMD in space group Pm-3m."]}, "run_times": {"this_property": ["r²SCAN single point with band energies, 5 runs (10 atoms, 240 k-points): from 14 s (bands at 826 k-points) to 21 s (bands at 320 k-points) on 16 vCPUs, summing to 96 s.", "BoltzTraP2, band interpolation and Boltzmann transport, 3 runs (10 atoms, 5 bands): from 2 s (134 irreducible k-points) to 6 s (826 irreducible k-points) on 4 vCPUs (AMD EPYC), summing to 11 s.", "Together these used 26 vCPU-minutes."]}}